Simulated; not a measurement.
{"formula": "Ca3SiO", "space_group": "Pnma", "property": "core-level shift in X-ray photoemission", "of": {"line": "Si 2p", "reference": "silicon, in space group 227"}, "method": {"name": "r²SCAN without spin–orbit coupling, with a core electron taken out of one atom in a supercell of 40 atoms, and the valence electrons relaxed (ΔSCF). Our own script subtracts the reference crystal's result", "program": "VASP 6.6.1, with our DFT code and pydefect 0.10.1 for a charged supercell's images", "known_error": "In our tests on 16 lines of oxides with a gap, 11 shifts were 0.4 to 1.5 eV above the measured ones, by 1.1 on average, and the others, which were Ti's and those of the narrow-gap Bi₂O₂Se, were up to 0.8 below them."}, "notes": ["The hole leaves the supercell charged. The screening part includes a correction of +0.16 eV for its periodic images, with the electrons' permittivity of 13.8 that our DFT code gives in r²SCAN.", "Counted from the valence band's top, as the known error's measurements of such crystals are too, a shift tells as much of that top as of the atom's charge. Counted from the Fermi level, as most spectra are, the line would lie higher by up to that top's real distance from the conduction band. The top is r²SCAN's, whose error differs between kinds of state, so a small shift between two crystals with unlike tops may be the functional's.", "The reference is counted from its valence band's top, so the shift is higher than it would be from its Fermi level, by up to its gap. The reference's hole is corrected for its periodic images, and that is subtracted with it.", "A positive shift is a higher binding energy than the reference's. The initial-state part is from the level's depth in the ground state, and the screening part is positive where the hole is screened less well than in the reference. Satellites, vibrations and surfaces are left out.", "The level's depth is from the crystal's own cell, and the screening part from two runs of the supercell with the same settings, with the hole and without. There the hole's atom is a species of its own, and the others may have softer PAW files.", "The reference was calculated at its measured structure."], "caution": "The crystal's structure or ground state is in some doubt; see the notes after the results.", "structure": {"cell": {"a": 6.638, "b": 9.396, "c": 6.656}, "sites": [["Ca", "4c", -0.0016, 0.25, 0.035], ["Ca", "8d", 0.2366, 0.5177, 0.2634], ["Si", "4c", 0.0055, 0.25, 0.5009], ["O", "4a", 0, 0, 0]], "relaxed_in": "r²SCAN", "starting_structure": "a measured one from the Crystallography Open Database"}, "values": {"binding_energy_from_the_valence_band_top_eV": 97.85, "binding_energy_shift_eV": -0.94, "initial_state_part_eV": -0.72, "screening_part_eV": -0.21, "counted_from": "the valence band's top", "reference_counted_from": "the valence band's top"}, "ground_state": {"method": "r²SCAN", "program": "our DFT code", "energy_above_hull_meV_per_atom": 0, "magnetic_order": "none"}, "notes_on_the_results": {"notes": ["The remaining notes are on the crystal's structure and ground state.", "In r²SCAN, a gap as narrow as this crystal's is often half the real one, or less."]}, "run_times": {"this_property": ["Our DFT code, r²SCAN DFPT permittivity and Born charges with their ground state (20 atoms, 90 k-points, 1,056-point k-mesh for the density and further k-points of its own for the field's response): 7.4 min on 16 vCPUs (AMD EPYC).", "Our DFT code, r²SCAN DFPT permittivity and Born charges with their ground state (2 atoms, 9×9×9 k-mesh, 9×9×9 k-mesh for the density and further k-points of its own for the field's response): 3 s on 4 vCPUs (AMD EPYC).", "pydefect, image-charge correction, 2 runs: 1 to 2 s each on 4 vCPUs.", "Its runs, timed or not, include those on its reference."]}}